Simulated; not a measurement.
{"formula": "Y2Mo3Ge4", "space_group": "Pnma", "property": "Bader charges", "method": {"name": "r²SCAN, with Bader's analysis of the density", "program": "our DFT code", "known_error": "In our tests on over 100 crystals, our DFT code's and VASP's mean charges of an element differed by 0.01 e in the median, and by about 0.3 e at most, in perchlorates, where our DFT code's match a calculation with all the electrons."}, "notes": ["Sites are numbered by element in the order of the structure's list, and are given only where an element's atoms differ by 0.05 e or more.", "A Bader charge is not an oxidation state: in a salt it's usually smaller, and in an alloy it also counts how the atoms share the space.", "Our own script averages the atoms' charges, and gives any maximum of the density on a bond between two like atoms of a non-metal or metalloid to those atoms.", "Electrons between the atoms, as in an electride, count as an atom's unless the density has a maximum there."], "caution": "The crystal's structure or ground state is in some doubt; see the notes after the results.", "values": {"mean_charges_e": {"Y": 1.58, "Mo": 0.25, "Ge": -0.98}, "charges_of_unlike_sites_e": {"Mo1": 0.3, "Mo2": 0.23, "Ge1": -0.77, "Ge2": -1.04, "Ge3": -1.06}, "mean_basin_volumes_Å3": {"Y": 14.7, "Mo": 17.2, "Ge": 19.6}}, "structure": {"cell": {"a": 6.896, "b": 13.11, "c": 7.056}, "sites": [["Y", "8d", 0.0087, 0.0927, 0.1698], ["Mo", "4c", 0.1667, 0.25, 0.5056], ["Mo", "8d", 0.1686, 0.6268, 0.3418], ["Ge", "4c", 0.0317, 0.25, 0.8656], ["Ge", "4c", 0.3109, 0.25, 0.1399], ["Ge", "8d", 0.1681, 0.0481, 0.5467]], "relaxed_in": "r²SCAN", "starting_structure": "a calculated one from the Materials Cloud three-dimensional crystals database, as copied in the data set Massive Atomic Diversity"}, "ground_state": {"method": "r²SCAN", "program": "our DFT code", "energy_above_hull_meV_per_atom": 0, "magnetic_order": "none"}, "notes_on_the_results": {"notes": ["The remaining notes are on the crystal's structure and ground state.", "Learned potentials relaxed some other structures of this formula and put them higher, and DFT didn't calculate them, so one may still be lower."]}, "run_times": {"this_property": ["Our DFT code, r²SCAN single point with Bader charges (36 atoms, 144 k-points): 63 s on 16 vCPUs (AMD EPYC)."]}}